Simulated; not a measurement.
{"material": "amorphous Ni₄₆Co₃₈B₁₆", "nominal_atomic_percent": {"B": 16.0, "Co": 38.0, "Ni": 46.0}, "how_its_cells_were_made": "The learned potential PET-OMat-S 1.0 cooled 4 melts of about 100 atoms (starting temperature 2700 to 2800 K) at 73 to 78 K/ps, with its pressure corrected to DFT's, to 45% of their starting temperature, and then to 300 K in a few ps. VASP, in r²SCAN at one k-point, with collinear spin from a ferromagnetic start, then relaxed each glass's atoms and volume at 0 K. So fast a quench leaves more disorder than a real glass has, and the composition may really crystallise or unmix.", "cell": "Number 4 of 4. One cell's values scatter about the glass's.", "atoms_in_the_cell": {"B": 16, "Co": 38, "Ni": 46}, "structure": {"method": "A learned potential's quench, relaxed in r²SCAN by VASP.", "cubic_cell_side_angstrom": 9.986, "positions_angstrom": {"B": [[7.92, 9.22, 5.19], [1.87, 3.97, 9.38], [2.06, 7.91, 5.43], [1.93, 4.24, 3.41], [8.64, 0.99, 9.35], [5.74, 5.63, 3.71], [9.35, 8.72, 7.59], [2.13, 2.74, 2.49], [3.21, 7.66, 0.51], [2.51, 2.45, 5.88], [2.97, 4.64, 7.81], [8.6, 6.58, 9.77], [5.41, 8.94, 3.13], [5.3, 1.92, 3.57], [0.36, 0.62, 4.38], [5.83, 2.64, 0.52]], "Co": [[6.23, 1.82, 5.94], [8.72, 1.03, 5.68], [0.2, 5.51, 2.62], [7.89, 2.7, 0.17], [2.54, 6.06, 9.23], [6.56, 4.16, 7.06], [9.96, 0.61, 7.81], [9.93, 3.27, 1.7], [5.06, 8.66, 0.54], [3.78, 7.98, 8.55], [3.11, 0.96, 2.42], [8.28, 4.94, 1.05], [4.33, 1.35, 9.97], [3.99, 1.27, 6.48], [4.37, 3.5, 6.79], [8.18, 2.39, 7.71], [3.98, 3.69, 9.47], [8.52, 0.75, 1.51], [6.28, 8.27, 8.56], [7.53, 0.11, 7.64], [3.51, 9.02, 6.44], [1.1, 7.88, 9.8], [2.14, 6.63, 1.83], [8.88, 1.99, 3.55], [3.41, 8.57, 2.47], [2.3, 6.05, 4.28], [1.09, 8.91, 1.87], [0.42, 5.48, 0.2], [6.71, 6.81, 0.46], [9.64, 6.83, 8.16], [5.91, 9.43, 6.05], [7.12, 8.77, 1.84], [5.88, 2.26, 8.34], [2.28, 4.38, 1.33], [4.95, 0.06, 8.2], [1.24, 2.5, 4.32], [0.14, 4.55, 4.7], [4.41, 5.91, 0.56]], "Ni": [[2.52, 0.36, 8.32], [7.93, 7.78, 6.52], [3.65, 2.85, 4.28], [5.95, 3.65, 4.29], [5.46, 7.2, 6.57], [9.03, 9.3, 3.44], [1.42, 8.41, 7.48], [6.31, 4.43, 9.52], [6.87, 0.46, 3.89], [4.43, 0.26, 4.3], [4.34, 2.94, 1.88], [7.48, 6.4, 2.76], [0.16, 2.71, 9.19], [1.54, 0.81, 6.12], [8.07, 3.3, 5.44], [8.91, 6.75, 4.5], [9.97, 8.91, 5.63], [0.92, 4.83, 7.81], [2.08, 9.56, 4.23], [5.4, 0.61, 1.98], [0.48, 0.41, 0.09], [3.91, 5.09, 2.97], [7.18, 6.21, 8.13], [8.82, 5.24, 6.53], [4.09, 7.71, 4.58], [4.52, 5.34, 5.34], [2.26, 4.36, 5.85], [2.97, 6.56, 6.75], [4.76, 5.61, 8.12], [0.84, 7.64, 3.7], [0.2, 2.91, 6.54], [6.69, 0.51, 9.92], [8.65, 4.53, 8.74], [2.8, 9.61, 0.44], [0.77, 1.11, 2.42], [5.25, 7.07, 2.44], [9.25, 7.45, 1.53], [0.7, 6.55, 6.01], [2.13, 2.15, 0.46], [6.92, 5.71, 5.26], [6.05, 4.67, 1.91], [8.18, 4.27, 3.33], [6.67, 7.96, 4.33], [8.58, 8.75, 9.5], [2.26, 2.65, 7.87], [6.86, 2.46, 2.35]]}}, "density": {"method": "The volume that VASP's r²SCAN gave after the learned potential's quench.", "known_error": "Against 31 measured amorphous metals it was 3% high on average, and its root-mean-square error in a change was 9%.", "g_per_cm3": 8.52}}